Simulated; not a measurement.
{"formula": "BaZrO3", "space_group": "Pm-3m", "property": "the gap, split-off energies, and Rashba and valley splittings of an insulator", "method": {"name": "a study of the band edges with spin–orbit coupling, starting from the crystal as relaxed in r²SCAN", "program": "dft", "settings": {"functional": "r2SCAN"}, "run_in": "r²SCAN with spin–orbit coupling", "as_run": ["The DFT code calculated the crystal again in r²SCAN with spin–orbit coupling, self-consistently and with no atom moved."], "in_general": "The DFT code finds the band edges self-consistently with spin–orbit coupling, on the ground state's structure. A Rashba or other linear coefficient is half the slope at which the spins' branches part, from where time reversal joins them. In r²SCAN, split-off energies lie typically 5% under the measurements in Carrier and Wei (arXiv:cond-mat/0403409). One giant Rashba splitting matches Sakano's photoemission (arXiv:1205.3005). The gaps are too narrow. The DFT code gives the levels and spins. Our own scripts take their differences and slopes, and take the crystal field out of a split-off energy by Hopfield's model."}, "notes": ["The DFT code calculated the crystal again in r²SCAN with spin–orbit coupling, self-consistently and with no atom moved.", "The crystal has an inversion, which with time reversal keeps every level twofold, so no band's spins are split."], "values": {"band_gap_with_spin–orbit_coupling_in_r²SCAN_in_eV": 3.7, "split-off_energy_of_the_valence_edge_in_r²SCAN_in_eV": 0.017, "spin_splitting_at_the_valence_edge_in_r²SCAN_in_meV": 0, "linear_coefficient_of_the_valence_edge's_spin_splitting_in_r²SCAN_in_eV_Å": 0, "share_of_Rashba's_pattern_in_the_valence_edge's_spins_in_r²SCAN_in_%": 0, "share_of_the_valence_edge's_spins_on_one_axis_in_r²SCAN_in_%": null, "overall_share_of_the_valence_edge's_spins_on_one_axis_in_r²SCAN_in_%": null, "split-off_energy_of_the_conduction_edge_in_r²SCAN_in_eV": 0.083, "spin_splitting_at_the_conduction_edge_in_r²SCAN_in_meV": 0, "linear_coefficient_of_the_conduction_edge's_spin_splitting_in_r²SCAN_in_eV_Å": 0, "share_of_Rashba's_pattern_in_the_conduction_edge's_spins_in_r²SCAN_in_%": 0, "share_of_the_conduction_edge's_spins_on_one_axis_in_r²SCAN_in_%": null, "overall_share_of_the_conduction_edge's_spins_on_one_axis_in_r²SCAN_in_%": null, "valley_splitting_of_the_valence_edge_in_r²SCAN_in_meV": 0}, "structure": {"cell": {"a": 4.205}, "sites": [["Ba", "1a", 0, 0, 0], ["Zr", "1b", 0.5, 0.5, 0.5], ["O", "3c", 0, 0.5, 0.5]], "relaxed_in": "r²SCAN", "starting_structure": "a measured one from the Crystallography Open Database"}, "notes_on_the_results": {"notes": ["Band gap with the coupling: 3.70 eV, indirect, from R to Γ, against 3.73 eV without it.", "Without the coupling, the valence edge at R is a threefold level. With it, the edge there is fourfold, counting spins, and a twofold level lies 17 meV lower, which is the split-off energy.", "Without the coupling, the conduction edge at Γ is a threefold level. With it, the edge there is fourfold, counting spins, and a twofold level lies 83 meV higher, which is the split-off energy."]}, "run_times": {"this_calculation": ["r²SCAN+SOC single point with band energies (5 atoms, 128 k-points, with a search for the band edges over many further k-points): 7 s on 16 vCPUs (Intel Xeon)."]}}